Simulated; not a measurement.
{"formula": "Zr2FeIr", "space_group": "P4/mmm", "property": "electric field gradients and quadrupole couplings", "method": {"name": "r²SCAN", "program": "dft", "known_error": "These runs use the DFT code's usual PAW data, as the ground state did."}, "notes": ["The gradients are for atoms at rest. Vzz is the tensor's principal value of largest size. A coupling is the size of eQVzz/h, for the isotope's tabulated quadrupole moment Q (Stone, IAEA, INDC(NDS)-0833, 2021).", "Spin–orbit coupling is left out, which can move the gradients at and beside Ir. In our tests it moved some heavy elements' by next to nothing, and Bi's in Bi₂Se₃ by over half.", "The gradients are those of the magnetic state, whose order, uneven filling of the orbitals or slight distortion can give a site a gradient or an asymmetry that the structure's symmetry forbids. Where it makes a site's atoms differ, the largest is given. An NQR line leaves out the hyperfine field of that order, which would split it.", "The remaining notes are on the crystal's structure and ground state.", "r²SCAN puts the magnetic metals Cr, Fe and Co too low in energy beside many of their compounds, so one that has been made can seem unstable, most of all where that element is among its competing phases.", "r²SCAN can give a metal moments that are too large, or that the real one lacks, and can choose the wrong order."], "caution": "Some of these results are doubtful; see the notes after them.", "structure": {"cell": {"a": 3.242, "c": 6.521}, "sites": [["Zr", "2g", 0, 0, 0.2413], ["Fe", "1c", 0.5, 0.5, 0], ["Ir", "1d", 0.5, 0.5, 0.5]], "relaxed_in": "r²SCAN", "starting_structure": "a calculated one from the Alexandria database"}, "values": {"sites": {"Zr": {"Vzz_1e21_V_per_m2": -0.29, "asymmetry": 0.0, "isotope": "91Zr", "quadrupole_coupling_size_MHz": 1.25, "highest_NQR_line_MHz": 0.375}, "Fe": {"Vzz_1e21_V_per_m2": 2.03, "asymmetry": 0.0}, "Ir": {"Vzz_1e21_V_per_m2": -10.2, "asymmetry": 0.0, "Vzz_axis": "along c", "isotope": "191Ir", "quadrupole_coupling_size_MHz": 201, "highest_NQR_line_MHz": 101}}}, "ground_state": {"method": "r²SCAN", "program": "dft", "energy_above_hull_meV_per_atom": 95, "magnetic_order": "ferromagnetic"}, "notes_on_the_results": {"notes": ["By Löwdin's projections in the DFT code, Ir's d orbitals hold 8.04 electrons, and dxy + dx²−y² − (dxz + dyz)/2 − dz² is +0.04, with z along the axis of Vzz. These counts move charge from anions to cations, so they compare only between sites with like neighbours, and to about 0.03 electron. A positive imbalance makes Vzz more positive, but uneven p orbitals, which aren't counted, often outweigh it.", "The gradient at Ir is less sure than the known error says.", "At Zr and Fe, a coarser mesh of k-points may change the gradient by up to a quarter, or by 0.04 × 10²¹ V/m² where it is small.", "The remaining notes are on the crystal's structure and ground state.", "Another structure of this formula, one built by analogy with a form of Hf₂FeIr, in space group Fm-3m, lies 36 meV per atom below the crystal."]}, "run_times": {"this_property": ["r²SCAN single point with electric field gradients (4 atoms, 13,824 k-points, spin-polarised): 80 s on 16 vCPUs (Intel Xeon).", "r²SCAN single point with electric field gradients on a coarser k-mesh as a check (4 atoms, 5,776 k-points, spin-polarised): 4.5 min on 4 vCPUs (Intel Xeon).", "r²SCAN single point (4 atoms, 3,200 k-points, spin-polarised): 45 s on 4 vCPUs (AMD EPYC).", "Together these used 42 vCPU-minutes."]}}